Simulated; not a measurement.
{"formula": "Rb3KTl2I6", "space_group": "C2/m", "property": "effective masses", "method": {"name": "r²SCAN+rVV10 without spin–orbit coupling or phonons, as the bare bands' conductivity masses, averaged over each edge's carriers at 300 K", "program": "The DFT code and BoltzTraP2 26.3.1"}, "notes": ["A carrier's mass is the harmonic mean over directions.", "The distance to the next band is the least at one k-point, among the states within 0.1 eV of the edge.", "Spin–orbit coupling on its heavy atoms can change the masses markedly.", "Coordinates of k are in the reciprocal axes of the conventional cell.", "The remaining notes are on the crystal's structure and ground state.", "Without spin–orbit coupling, the gap in r²SCAN+rVV10 of a halide of Tl or Pb is typically about 10% too narrow.", "With spin–orbit coupling a gap in r²SCAN+rVV10 is usually too narrow, so it needn't be nearer the real one than the gap without."], "caution": "Some of these results are doubtful; see the notes after them.", "values": {"electron_mass_mₑ": 0.58, "electron_masses_by_direction_mₑ": {"along a": 0.44, "along b": 0.45, "normal to the ab plane": 1.6}, "electron_density_of_states_mass_mₑ": 0.65, "effective_density_of_conduction_states_at_300_K_per_cm3": 1.3e+19, "conduction_bottom_at": "zone-boundary point k = (0, 0, 0.5)", "distance_to_the_next_conduction_band_eV": 0.79, "hole_mass_mₑ": 5.0, "hole_masses_by_direction_mₑ": {"at 5° from the normal to the bc plane": 4.1, "along b": 5.1, "at 5° from c": 6.3}, "hole_density_of_states_mass_mₑ": 9.2, "effective_density_of_valence_states_at_300_K_per_cm3": 7e+20, "valence_top_at": "zone-boundary point k = (0, 0, 0.5)", "distance_to_the_next_valence_band_eV": 0.0}, "structure": {"cell": {"a": 8.744, "b": 15.143, "c": 8.743, "beta": 109.47}, "sites": [["Rb", "2a", 0, 0, 0], ["Rb", "4g", 0, 0.3322, 0], ["K", "2d", 0, 0.5, 0.5], ["Tl", "4h", 0, 0.1662, 0.5], ["I", "4i", 0.247, 0, 0.739], ["I", "8j", 0.2455, 0.3336, 0.7377]], "relaxed_in": "r²SCAN+rVV10", "starting_structure": "a calculated one from the Alexandria database"}, "ground_state": {"method": "r²SCAN+rVV10", "program": "dft", "energy_above_hull_meV_per_atom": 11, "magnetic_order": "none"}, "notes_on_the_results": {"on_the_method": {"known_error": "We have no test on bands as narrow as its holes', whose masses depend strongly on the functional, and whose real carriers often hop as small polarons."}}, "run_times": {"this_property": ["r²SCAN+rVV10 single point with band energies, 6 runs (12 atoms, 3×3×3 k-mesh): from 10 s (bands at 32 k-points) to 1.9 min (bands at 320 k-points) on 16 vCPUs, summing to 3.6 min.", "BoltzTraP2, band interpolation and Boltzmann transport (12 atoms, 4 bands, 563 irreducible k-points): 10 s on 4 vCPUs (AMD EPYC).", "Together these used 58 vCPU-minutes."]}}